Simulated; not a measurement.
{"film": "amorphous In–Ga–Zn oxide (In:Ga:Zn = 1:4:1)", "defect": "an oxygen vacancy", "method": "Plane-wave PAW DFT in VASP 6.6.1, with the potentials In_d, Ga_d_GW, Zn, O and H, at 450 eV, in a periodic amorphous cell of about 72 metal atoms, made self-consistent at the one k-point (¼, ¼, ¼). Each run begins with a rough one in PBEsol, which in a charged cell gives a BRMIX warning, as it starts from neutral atoms. Every run is a single point at a structure that r²SCAN relaxed in our DFT code, in a cell that a learned potential had quenched. A defect's structure is a minimum from a search about one site. It needn't be the lowest there, nor its charge the stable one. The cell has one defect for about 100 O, and a uniform background cancels any charge. Its O are matched to the perfect film's by the least movement, which also names any vacant site, and a distance from the defect is from the nearest of that site and its H. r²SCAN and LAK are meta-GGAs, and HSE06 is a screened hybrid. A shift is a core electron's binding energy, as XPS sees it, less its element's mean in the perfect cell. An initial-state shift has no hole, and is that of the depth of r²SCAN's 1s level, for the metals too. A shift with the hole comes from the cost in total energy of taking an electron from one atom's O 1s, In 3d, Ga 2p or Zn 2p shell and out of the cell, while the valence electrons relax, without spin, and the atoms and the other core electrons are held. That cost less the 1s level's depth is set against its mean over eight O, or two atoms of that metal, drawn at random from the perfect cell, and the difference is added to the initial-state shift. A defect's cell is aligned with the perfect one on the levels of the half of the atoms that lie furthest from the defect. The atoms described are any hydroxyl's O, the nearest metal to any H on metal and, where electrons are trapped, the nearby metal or pair of metals whose spheres gain most s electrons in r²SCAN. Beside an H, those must also match the metals that hold the electrons in our DFT code. If that leaves no O or no metal, the most changed one is added, which is that within 4 Å whose 1s level the defect moves most, up or down. In, Ga and Zn count as bonded to O within 2.65, 2.35 and 2.5 Å, and to H within 2.45, 2.2 and 2.25, and H to O within 1.3.", "film's_making": "The film is modelled by 8 cubic, periodic and stoichiometric cells of 174 atoms, with no surface and no hydrogen of their own. A learned potential cooled each from a melt, at 10 K/ps from 1,900 to 700 K, at no pressure. r²SCAN relaxed the cells to zero pressure, though a cube keeps a shear stress of about 1 GPa, and aged them: it put a vacancy (neutral, and +2) or a proton at each O, or a hydride beside each metal atom, relaxed, undid that and relaxed again, and kept any form that was over 0.04 eV lower with no O–O or metal–metal bond. A wider search can still find lower ones. A sputtered or ALD film isn't made so, and its structure may differ.", "known_errors": "An initial-state shift can have the wrong sign beside a defect: in our first 450 or so defects, r²SCAN's hole added 0.4 to 1.0 eV at a hydroxyl, and took 0.3 to 1.0 eV from a metal with trapped electrons, 0.2 ± 0.1 from a hydride's metal and 0.1 ± 0.2 from an O beside a vacancy. Beside a charged defect that was alone, with no free carriers, the shifts would be roughly 0.2 eV higher for each positive charge and lower for each negative one, which can be 100% of them, and that isn't added. The few drawn atoms leave the zero of the shifts with a hole unsure by about 0.04 eV, or 8% of a shift of 0.5 eV. In five defects' cells, a cutoff of 600 eV or four k-points moved r²SCAN's shifts by at most 0.01 eV, or 2% of their mean size. Between gases, such shifts were within about 5% of those of PySCF with all electrons, though each metal had only two or three gases. No larger cell was tried, and no second code has repeated a film.", "lab_check": "Against hydroxyls' measured O 1s shifts in eight crystalline hydroxides and oxyhydroxides, r²SCAN's were 14% (0.16 eV) off on average, mostly too small, which passes our bar of 25%. LAK's and HSE06's were 12% off. In amorphous InGaZnO₄, ZnGa₂O₄ and ZnAl₂O₄, seven separations of O 1s from a metal's line, less the same in that metal's own oxide, were 92% (0.23 eV) off in r²SCAN, which misses that bar, though the sources themselves scatter by 0.1 to 0.3 eV. The shifts of metal–metal bonds in GaSe and InSe had the right sign and were 33% too small, but are too few for a test. No shift at a vacancy or a hydride was checked.", "series": "XPS shifts: oxygen vacancies in amorphous In–Ga–Zn oxide (In:Ga:Zn = 1:4:1)", "cell": {"name": "cell 4, site 159", "atoms_with_no_defect": "In12 Ga48 Zn12 O102", "side_Å": 12.87, "film's_density_g/cm³": 5.53}, "charge": "0", "metals_about_the_vacant_site_in_the_perfect_film": "In3Ga", "atoms_within_4_Å_of_the_defect_or_described_below,_by_their_numbers_in_this_cell,_xyz_in_Å": "the vacant site: 0.00 0.00 0.00; Ga 43: 0.55 -0.70 -1.34; In 1: -1.58 0.84 -0.42; In 4: -1.10 -1.83 1.49; O 136: 2.48 0.79 -0.51; O 119: -0.62 2.30 1.23; O 162: -2.54 -0.75 0.46; In 9: 1.41 2.23 0.56; O 95: -0.12 -0.48 2.80; O 141: 1.83 -2.12 -1.15; O 152: -0.55 -2.12 -2.13; O 155: 1.05 0.36 -2.93; O 161: 1.18 -2.48 1.57; Ga 22: 1.76 -0.82 2.54; O 147: 1.01 2.70 -1.45; O 81: -2.03 1.02 -2.50; O 101: 1.84 1.26 2.54; In 3: -0.38 1.60 3.24; Ga 23: 2.49 1.51 -2.32; O 126: 3.30 -0.93 1.50; Ga 12: -0.61 0.93 -3.62; Ga 30: 2.87 -2.45 0.38; O 134: -1.84 -3.44 0.29; Ga 45: 0.59 -3.53 -1.69; O 98: -2.74 2.87 -0.43", "atoms": [{"line": "O 1s of atom 136", "is": "the most changed O within 4 Å", "neighbours_(and_how_many_O_each_metal_has)": "Ga at 1.85 Å (4 O), Ga at 1.95 Å (5 O), In at 2.10 Å (5 O)", "from_the_defect_Å": 2.66, "in_the_perfect_film": "Ga at 1.89 Å (5 O), Ga at 1.94 Å (6 O), In at 2.10 Å (6 O)", "moved_from_there_Å": 0.32, "initial-state_shift_in_r²SCAN_eV": 0.27, "of_which_the_change_from_the_perfect_film_eV": 0.55, "shift_with_the_hole_eV": {"r²SCAN": 0.11, "LAK": 0.11, "HSE06": 0.14}}, {"line": "Ga 2p of atom 43", "is": "a metal with a share of the trapped electrons", "neighbours": "O at 1.92, 1.96 and 1.98 Å; nearest metal In at 2.78 Å", "from_the_defect_Å": 1.61, "in_the_perfect_film": "O at 1.83, 1.87, 1.87 and 1.89 Å; nearest metal Ga at 2.79 Å", "moved_from_there_Å": 0.25, "s_electrons_gained_in_r²SCAN": 0.1, "initial-state_shift_in_r²SCAN_eV": 0.5, "of_which_the_change_from_the_perfect_film_eV": 0.19, "shift_with_the_hole_eV": {"r²SCAN": -0.17, "LAK": -0.13, "HSE06": -0.18}}, {"line": "In 3d of atom 1", "is": "a metal with a share of the trapped electrons", "neighbours": "O at 2.05, 2.14, 2.34 and 2.41 Å; nearest metal Ga at 2.78 Å", "from_the_defect_Å": 1.84, "in_the_perfect_film": "O at 2.03, 2.13, 2.22, 2.26, 2.41 and 2.41 Å; nearest metal Ga at 3.00 Å", "moved_from_there_Å": 0.47, "s_electrons_gained_in_r²SCAN": 0.09, "initial-state_shift_in_r²SCAN_eV": 0.59, "of_which_the_change_from_the_perfect_film_eV": 0.17, "shift_with_the_hole_eV": {"r²SCAN": 0.13, "LAK": 0.14, "HSE06": 0.11}}], "other_atoms_within_4_Å": {"columns": "the atom (and its neighbours), its distance from the defect in Å, its initial-state shift in r²SCAN, and the change in that from the perfect film, in eV", "rows": ["In 4 (5 O, was 6 O) 2.60 0.00 0.30", "O 119 (In3Ga) 2.68 1.00 0.25", "O 162 (In3) 2.69 -0.55 0.15", "In 9 (5 O, was 6 O) 2.70 0.33 0.35", "O 95 (In2GaZn) 2.84 0.44 0.22", "O 141 (Ga3, was InGa3) 3.03 0.33 -0.11", "O 152 (Ga3) 3.06 -0.12 -0.16", "O 155 (Ga3) 3.14 0.59 0.03", "O 161 (InGa2Zn) 3.16 0.29 0.06", "Ga 22 (5 O) 3.20 0.46 0.12", "O 147 (InGa2) 3.22 -0.10 0.13", "O 81 (InGa2) 3.38 0.16 -0.06", "O 101 (In2Ga2) 3.39 0.77 0.09", "In 3 (6 O) 3.63 0.44 0.05", "Ga 23 (5 O, was 6 O) 3.73 0.05 0.19", "O 126 (Ga3) 3.74 0.30 0.20", "Ga 12 (4 O) 3.79 0.45 -0.04", "Ga 30 (5 O) 3.79 0.19 0.10", "O 134 (In2Ga) 3.91 -0.51 0.09", "Ga 45 (4 O) 3.96 0.05 -0.09", "O 98 (InGa2Zn) 3.99 0.72 0.03"]}, "initial-state_shifts_in_r²SCAN_of_the_cell's_101_O": {"mean_change_from_the_perfect_film_of_the_14_within_4_Å_eV": 0.1, "greatest_eV": {"here": 1.0, "at_the_same_sites_in_the_perfect_film": 0.89}, "number_over_+0.8_eV": {"here": 4, "at_the_same_sites_in_the_perfect_film": 3}}, "mean_seconds_for_one_hole_on_16_vCPUs,_with_the_last_two_starting_from_r²SCAN's_orbitals": {"the start in PBEsol": 292, "r²SCAN": 459, "LAK": 475, "HSE06": 3527}, "run_times": ["r²SCAN ground state, with core levels and field gradients, in VASP, 2 runs (173 to 174 atoms): 760 to 909 s each on 16 vCPUs (Intel Xeon).", "single points with a core hole in r²SCAN, then LAK, then HSE06, in VASP, 3 runs (173 atoms): 3,650 to 6,223 s each on 16 vCPUs (AMD EPYC, Intel Xeon).", "LAK ground state, with core levels and field gradients, in VASP (173 atoms): 933 s on 16 vCPUs (AMD EPYC).", "HSE06 ground state, with core levels and field gradients, in VASP (173 atoms): 3,504 s on 16 vCPUs (AMD EPYC)."]}